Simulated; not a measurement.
{"formula": "PdPt3Zn", "space_group": "P2_1/m", "property": "Bader charges", "method": {"name": "r²SCAN, with Bader's analysis of the density", "program": "our DFT code", "known_error": "In our tests on over 100 crystals, our DFT code's and VASP's mean charges of an element differed by 0.01 e in the median, and by about 0.3 e at most, in perchlorates, where our DFT code's match a calculation with all the electrons."}, "notes": ["Sites are numbered by element in the order of the structure's list, and are given only where an element's atoms differ by 0.05 e or more.", "A Bader charge is not an oxidation state: in a salt it's usually smaller, and in an alloy it also counts how the atoms share the space.", "Our own script averages the atoms' charges, and gives any maximum of the density on a bond between two like atoms of a non-metal or metalloid to those atoms.", "Electrons between the atoms, as in an electride, count as an atom's unless the density has a maximum there.", "The values leave out spin–orbit coupling."], "values": {"mean_charges_e": {"Pd": 0.01, "Pt": -0.23, "Zn": 0.68}, "charges_of_unlike_sites_e": {"Pt1": -0.2, "Pt2": -0.34, "Pt3": -0.15}, "mean_basin_volumes_Å3": {"Pd": 14.6, "Pt": 16.5, "Zn": 10.6}}, "structure": {"cell": {"a": 4.748, "b": 4.585, "c": 7.214, "beta": 107.83}, "sites": [["Pd", "2e", 0.2384, 0.25, 0.2921], ["Pt", "2e", 0.4266, 0.25, 0.7014], ["Pt", "2e", 0.6481, 0.25, 0.0887], ["Pt", "2e", 0.8305, 0.25, 0.49], ["Zn", "2e", 0.0284, 0.25, 0.8863]], "relaxed_in": "r²SCAN", "starting_structure": "a calculated one from the Alexandria database"}, "ground_state": {"method": "r²SCAN", "program": "our DFT code", "energy_above_hull_meV_per_atom": 100, "magnetic_order": "none"}, "run_times": {"this_property": ["Our DFT code, r²SCAN single point with Bader charges (10 atoms, 616 k-points): 33 s on 16 vCPUs (Intel Xeon)."]}}